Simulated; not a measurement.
{"formula": "SrZnNiF6", "space_group": "P-31c", "property": "surface energy and band edges", "of": {"face": "(1 0 -1 1)", "terminations": ["F, with F at 0.32 Å and Zn at 0.58 Å beneath it as cut", "F, with F at 0.33 Å and Ni at 0.57 Å beneath it as cut"]}, "method": {"name": "r²SCAN+U (U = 2.4 eV on Ni) on a slab, with HSE06 for the band edges that are marked so", "program": "dft", "known_error": "Magnets with a gap are untested, and on ten faces of other crystals ionisation energies were on average 0.8 eV too low in r²SCAN and 0.4 eV off in HSE06, and up to 1.7 and 1.1 too low. No slab in those tests had a U."}, "notes": ["The slab was started in the crystal's magnetic order, and no other was tried at the face.", "The band edges are the crystal's own, and leave out the face's states in the gap, which either side may hold.", "The moments are sizes, for each element's outermost atoms, however deep those lie. Each is within a sphere whose radius is about 0.4 of its atom's shortest bond, so a change in that bond at the face changes the value by that alone.", "The cut breaks 5.0 Ni–F (2.01 Å), 5.0 Zn–F (2.03 Å) and 3.3 Sr–F (2.44 Å) bonds per nm², for the two new faces together.", "The slab's two sides differ, so its energy and stress are their means, and any pair of numbers is in the order of the terminations.", "With a U, the d or f electrons at a face may have several states, and no other was sought.", "The slab is bare and stoichiometric. A learned potential (PET-OMat) chose its cut and starting positions, from which r²SCAN+U relaxed it, with its middle held. A reconstruction may have been missed.", "The remaining notes are on the crystal's structure and ground state.", "In our tests on five chlorides and bromides, the gap in r²SCAN with a U was up to 1.5 eV too narrow. We have tested no fluoride, whose gap may be several eV too narrow.", "r²SCAN+U can choose the wrong magnetic order, or give one to a crystal that really has none."], "caution": "The crystal's structure or ground state is in some doubt; see the notes after the results.", "values": {"mean_surface_energy_J_per_m2": 0.71, "ionisation_energy_eV": [7.6, 7.61], "electron_affinity_eV": [2.24, 2.24], "ionisation_energy_hse06_eV": [8.14, 8.16], "electron_affinity_hse06_eV": [1.79, 1.81], "filled_surface_states_above_valence_top_eV": 0.36, "empty_surface_states_below_conduction_bottom_eV": 1.12, "mean_tensile_surface_stress_averaged_over_directions_N_per_m": 0.4, "outer_atoms_move_out_from_slab_middle_A": [{"F": 0.08}, {"F": 0.05}], "moment_within_spheres_of_topmost_atoms_μB": [{"Ni": 1.74}, {"Ni": 1.66}], "their_moment_within_spheres_in_the_crystal_μB": [{"Ni": 1.75}, {"Ni": 1.75}]}, "structure": {"cell": {"a": 5.279, "c": 10.448}, "sites": [["Sr", "2b", 0, 0, 0], ["Zn", "2c", "1/3", "2/3", 0.25], ["Ni", "2d", "2/3", "1/3", 0.25], ["F", "12i", 0.0031, 0.3658, 0.6434]], "relaxed_in": "r²SCAN+U (U = 2.4 eV on Ni)", "starting_structure": "a calculated one from the Alexandria database", "slab": {"atoms": 90, "thickness_A": 20.9, "surface_cell": {"a": 5.28, "b": 11.71, "gamma": 77.0}}}, "ground_state": {"method": "r²SCAN+U", "program": "dft", "energy_above_hull_meV_per_atom": 13, "magnetic_order": "ferromagnetic", "kind_of_order_is_decided_in_this_method": false}, "notes_on_the_results": {"notes": ["Another cut of this face gives 0.69 J/m², as the mean of its two sides.", "The remaining notes are on the crystal's structure and ground state.", "The magnetic order is undecided, since the lowest states are too close to rank with confidence.", "The gap depends on the order: in r²SCAN+U and on the same k-points, another state, with opposed spins and no net moment, has a gap that is 0.05 eV wider."]}, "run_times": {"this_property": ["The learned potential PET-OMat, first guess at the structure, which DFT may not use (18 atoms): 10 s on 4 vCPUs (AMD EPYC).", "The learned potential PET-OMat, screening and relaxations of candidate slabs, 4 runs: from 86 s (at most 96 atoms, 1 face) to 7.9 min (at most 96 atoms, 12 faces) on 16 vCPUs (AMD EPYC), summing to 15 min.", "r²SCAN+U relaxation in a fixed cell, 10 runs (8 k-points, spin-polarised, cell with vacuum): from 51 s (54 atoms, 4 steps) to 8.6 min (90 atoms, 7 steps) on 16 vCPUs (Intel Xeon), summing to 30 min.", "r²SCAN+U single point, 17 runs (spin-polarised, cell with vacuum): from 26 s (54 atoms, 6 k-points) to 2.8 min (90 atoms, 8 k-points) on 16 vCPUs (Intel Xeon), summing to 24 min.", "r²SCAN+U single point, 3 runs (18 atoms, spin-polarised): from 27 s (48 k-points) to 73 s (56 k-points) on 4 vCPUs (Intel Xeon), summing to 2.8 min.", "r²SCAN+U single point with band energies, 5 runs (90 atoms, 8 k-points, bands at 22 k-points, spin-polarised, cell with vacuum): 3.5 to 15 min each on 16 vCPUs (Intel Xeon), summing to 40 min.", "r²SCAN+U single point with band energies (18 atoms, 32 k-points, bands at 1 k-point, spin-polarised): 15 s on 4 vCPUs (Intel Xeon).", "HSE06 single point with band energies (18 atoms, 32 k-points, bands at 3 k-points, spin-polarised): 53 s on 16 vCPUs (AMD EPYC).", "HSE06 single point, 5 runs (54 atoms, spin-polarised, cell with vacuum): from 3.7 min (3 k-points) to 9.6 min (6 k-points) on 16 vCPUs (Intel Xeon), summing to 36 min.", "Together these used 39 vCPU-hours.", "These runs were for 5 cuts of its faces together."]}}